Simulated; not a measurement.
{"formula": "HfAu2", "space_group": "I4/mmm", "property": "relaxed structure and ground state", "method": {"name": "r²SCAN+D4", "program": "dft", "in_general": "The crystal is relaxed with density functional theory in a plane-wave PAW code, using r²SCAN+D4, with spin. That is r²SCAN, a meta-GGA functional, with the D4 correction for dispersion forces. DFT starts from a learned potential's guess (PET-MAD or PET-OMat) where that lies near the starting structure, and from the starting structure too where the guess goes far. A few collinear magnetic orders are tried wherever a moment survives, and the relaxation keeps the starting symmetry unless such an order lowers it. All this is at 0 K, for perfectly ordered crystals, without zero-point energy, spin–orbit coupling or a Hubbard U. D4 adds an attraction between pairs of atoms, whose strength goes by their elements, their numbers of neighbours and their estimated charges, and a term for triples. For many elements the pairs' strength can change abruptly with the number of neighbours, which put steps of up to 40 meV per atom in the energies of their measured crystals as we scaled the cells. Such steps turned up with Be, Na, Mg, K, Ca, Cr, Mn, Fe, Co, Ni, Rb, Sr, Tc, Ru, Pd, In, Sn, Cs, Ba, Eu, Re, Os, Tl and Pb, though seldom with some of them. Smaller ones, of up to about 7 meV per atom, also turned up with some of the other elements, most often Mo and W."}, "caution": "Some of these results are doubtful; see the notes after them.", "structure": {"cell": {"a": 3.542, "c": 8.706}, "sites": [["Hf", "2a", 0, 0, 0], ["Au", "4e", 0, 0, 0.3324]], "relaxed_in": "r²SCAN+D4", "starting_structure": "a calculated one from the Materials Project", "before_relaxation": {"space_group": "I4/mmm", "cell": {"a": 3.546, "c": 8.713}, "sites": [["Hf", "2a", 0, 0, 0], ["Au", "4e", 0, 0, 0.3326]]}}, "values": {"volume_Å3_per_atom": 18.21, "density_g_per_cm3": 17.4, "formation_energy_eV_per_atom": -0.591, "band_gap_eV": 0.0, "magnetic_order": "ferromagnetic", "net_spin_moment_μB_per_formula_unit": 0.17, "largest_atomic_spin_moment_μB": 0.09}, "notes_on_the_results": {"notes": ["Relaxed HfAu₂: space group I4/mmm, 3 atoms in the primitive cell, 18.21 Å³ per atom, 17.40 g/cm³", "Neighbours: Hf has 10 Au (2 at 2.89 and 8 at 2.90 Å) and 4 Hf at 3.54 Å. Au has 5 Au (4 at 2.89 and 1 at 2.92 Å) and 5 Hf (1 at 2.89 and 4 at 2.90 Å).", "Formation energy: −0.591 eV per atom, from hcp Hf (space group P6_3/mmc) and fcc Au (space group Fm-3m).", "Magnetism: undecided, since the lowest states are too close to rank with confidence. The results here are for one of them, which is ferromagnetic, with a net moment of 0.17 μB per formula unit (μ₀M = 0.036 T). The moments within atomic spheres, whose radii are about 0.4 of each atom's shortest bond and so grow with it, are Hf 0.09 μB. DFT often gives a metal weak moments that the real one lacks, so these may not be real.", "No state is clearly lower than this one, of those found from five collinear starts. On the structure relaxed from parallel spins, rougher runs with fewer k-points give the states these energies in meV per Hf: parallel, 0; no moments, +3.3. With each relaxed and with the full k-points, the best other state lies 3.9 meV per Hf higher. One rougher run, whose opposed spins are slight within the atomic spheres, ended 1.4 meV per Hf below parallel spins, and isn't counted among the other states.", "Band gap (r²SCAN+D4): none, so it is a metal. The density of states at the Fermi level, averaged over about 0.1 eV, is 0.36 per eV per atom. Its spin polarisation is 27%, in favour of the majority spin."]}, "run_times": {"this_calculation": ["r²SCAN+D4 single point, 7 runs: from 4 s (3 atoms, 200 k-points, spin-polarised) to 24 s (6 atoms, 288 k-points, spin-polarised, light settings) on 4 vCPUs (AMD EPYC), summing to 70 s.", "r²SCAN+D4 relaxation (3 atoms, 864 k-points, spin-polarised, 5 steps): 12 s on 4 vCPUs (AMD EPYC).", "r²SCAN+D4 relaxation, 2 runs (3 atoms, 4,000 k-points): 12 s (spin-polarised, 6 steps) and 13 s (7 steps) on 16 vCPUs (AMD EPYC).", "r²SCAN+D4 single point with band energies (3 atoms, 4,000 k-points, bands at 348 k-points, spin-polarised): 9 s on 16 vCPUs (AMD EPYC).", "Together these used 15 vCPU-minutes."]}}